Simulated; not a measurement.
{"formula": "MnIn2O4", "space_group": "Fd-3m", "property": "electronic permittivity and Born charges", "method": {"name": "HSE06 perturbation theory, with the ions held, on the structure from r²SCAN+U (U = 1.7 eV on Mn), in its magnetic order", "program": "dft", "known_error": "In our tests of HSE06 on 15 magnetic insulators, beside four in which it gave no value or didn't finish, the electronic permittivity was typically 6% from the measured one, and no crystal's mean error was much over 10%, except in two compounds of Eu, whose values were 20 and 51% too high."}, "notes": ["The indices and the reflectance, at normal incidence, hold well below the gap and above the vibrations, and the polarisability is by Clausius and Mossotti's relation.", "Tensors have x along a and y in the plane of a and b, and a Born tensor is that of the atom at its site's listed position, with a row for each direction of the field.", "The structure's stability wasn't tested in HSE06.", "The remaining notes are on the crystal's structure and ground state.", "In our tests on oxides of divalent Mn or Ni, the gap in r²SCAN with a U was mostly too narrow, by up to 1.8 eV.", "r²SCAN+U can choose the wrong magnetic order, or give one to a crystal that really has none."], "values": {"electronic_permittivity": 3.88, "refractive_index": 1.97, "principal_refractive_indices": [1.97, 1.97, 1.97], "birefringence": 0.0, "reflectance_below_the_gap": 0.107, "electronic_polarisability_Å3_per_formula_unit": 10.8, "electronic_permittivity_tensor": [[3.88, 0, 0], [0, 3.88, 0], [0, 0, 3.88]], "born_charges_e": [{"site": "Mn", "mean": 2.38}, {"site": "In", "mean": 3.12, "tensor": [[3.12, 0.31, 0.31], [0.31, 3.12, 0.31], [0.31, 0.31, 3.12]]}, {"site": "O", "mean": -2.16, "tensor": [[-2.16, -0.16, -0.16], [-0.16, -2.16, -0.16], [-0.16, -0.16, -2.16]]}]}, "structure": {"origin_choice": 2, "cell": {"a": 9.049}, "sites": [["Mn", "8a", 0.125, 0.125, 0.125], ["In", "16d", 0.5, 0.5, 0.5], ["O", "32e", 0.2589, 0.2589, 0.2589]], "relaxed_in": "r²SCAN+U (U = 1.7 eV on Mn)", "starting_structure": "a calculated one from the Open Quantum Materials Database"}, "ground_state": {"method": "r²SCAN+U", "program": "dft", "energy_above_hull_meV_per_atom": 0, "magnetic_order": "antiferromagnetic"}, "run_times": {"this_property": ["HSE06 single point (14 atoms, 3×3×3 k-mesh, spin-polarised): 23 s on 16 vCPUs (Intel Xeon).", "HSE06 DFPT permittivity and Born charges with their ground state (14 atoms, 3×3×3 k-mesh, further k-points of its own for the field's response, spin-polarised): 4.8 min on 16 vCPUs (Intel Xeon).", "Together these used 83 vCPU-minutes."]}}